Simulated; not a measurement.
{"formula": "Rb2YScTe4", "space_group": "P2/m", "property": "point defect", "of": {"defect": "Y on Sc's site"}, "method": {"name": "HSE06 supercell at one k-point, with the atoms held where r²SCAN+rVV10 left them after a search in PBEsol, and corrected for its size", "program": "VASP 6.6.1, with our DFT code for the band gap and the permittivities, and pydefect 0.10.1 for the correction"}, "notes": ["Charges from +2 to −2 were calculated, in a supercell of 48 atoms whose images lie 9.8 Å apart. There, at one mean-value k-point, away from Γ, VASP relaxed 15 defect structures with PBEsol, and then, with r²SCAN+rVV10, the best at each charge that the defect held. A relaxation stops, often at its first step in the second functional, once it is predicted to gain under 4 meV more in the first or 8 meV in the second, and that gain is counted. One that runs out of steps may have up to 50 meV left. The size correction (after Kumagai and Oba) uses a static permittivity of 7.7 to 15.2 by axis.", "An electron that might trap itself beside it wasn't sought. Only the nearest neighbours are listed, so longer bonds may be left out.", "The remaining notes are on the crystal's structure and ground state.", "The gap in r²SCAN+rVV10 is typically 20 to 30% too narrow, by our tests.", "With spin–orbit coupling a gap in r²SCAN+rVV10 is usually too narrow, so it needn't be nearer the real one than the gap without."], "values": {"host_band_gap_eV": 1.76, "stable_charges": [0], "transition_levels": []}, "structure": {"cell": {"a": 7.622, "b": 4.396, "c": 8.789, "beta": 106.77}, "sites": [["Rb", "1a", 0, 0, 0], ["Rb", "1e", 0.5, 0.5, 0], ["Y", "1f", 0, 0.5, 0.5], ["Sc", "1g", 0.5, 0, 0.5], ["Te", "2m", 0.2433, 0, 0.6993], ["Te", "2n", 0.2786, 0.5, 0.306]], "relaxed_in": "r²SCAN+rVV10", "starting_structure": "a calculated one from the Alexandria database"}, "ground_state": {"method": "r²SCAN+rVV10", "program": "our DFT code", "energy_above_hull_meV_per_atom": 8, "magnetic_order": "none"}, "notes_on_the_results": {"notes": ["VASP then ran HSE06 on one of the defect's structures and on the perfect cell, with the atoms held. Those are the states that were stable in r²SCAN or might become so, and the hybrid hasn't tested any other charge. The valence-band top is the perfect cell's highest level, moved by r²SCAN's step from its k-point to the true top, and the gap of 1.8 eV is HSE06's by our DFT code. These values leave out spin–orbit coupling, which narrows the ground state's gap by 0.29 eV.", "The defect is neutral at every Fermi level, with no level found in the gap. No positive state was found to be stable in the gap. No negative state was found to be stable in the gap.", "Counting from the valence-band top, the study from r²SCAN+rVV10's energies, in the same gap, has no level in the gap.", "At a charge of 0, it has 6 Te at 3.09 Å, where Sc had 6 Te at 2.98 Å."], "on_the_method": {"known_error": "This sort of defect wasn't checked systematically, but donors' levels deeper than 0.1 eV were 0.3 eV from measured ones on average, and anion vacancies' 0.5 eV."}}, "run_times": {"this_property": ["Our DFT code, r²SCAN single point, 2 runs (8 atoms): 12 s (36 k-points) and 16 s (140 k-points) on 4 vCPUs (Intel Xeon).", "Our DFT code, r²SCAN single point with band energies (8 atoms, 36 k-points, bands at 96 k-points): 5 s on 16 vCPUs (AMD EPYC).", "Our DFT code, r²SCAN single point with band energies, 2 runs (8 atoms): 12 s (36 k-points, bands at 21 k-points) and 15 s (72 k-points, bands at 4 k-points) on 4 vCPUs (Intel Xeon).", "Our DFT code, HSE06 single point with band energies (8 atoms, 48 k-points, bands at 2 k-points): 2.4 min on 16 vCPUs (Intel Xeon).", "Our DFT code, r²SCAN DFPT Γ-point phonons, permittivity and Born charges with their ground state (8 atoms, 80 k-points, further k-points of its own for the field's response): 43 s on 16 vCPUs (AMD EPYC).", "pydefect, finite-size charge corrections, 14 runs: 2 to 7 s each on 4 vCPUs (AMD EPYC), summing to 43 s.", "Its runs, timed or not, include those on the perfect crystal, and the semilocal search for the defect's structures."]}}